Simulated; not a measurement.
{"formula": "La2Pd3AuAl4", "space_group": "P-4m2", "property": "orbital make-up of the electronic states", "method": {"name": "r²SCAN, with Löwdin's projections of the states", "program": "our DFT code", "known_error": "In our tests on 61 crystals, our DFT code and VASP agreed within 0.05 eV on a centre and 1 point on a share nine times in ten, but another choice of orbitals often changes a share by 10 to 60% of itself, and typically moves a centre by 0.1 eV, or by 0.3 for an early metal's d and 0.7 for a metal's p."}, "notes": ["Our DFT code projects the states on free atoms' orbitals, made orthogonal by Löwdin's method, and our own script averages over energy, so counts and shares are approximate.", "A shell's centre is the mean energy of the middle 80% of its filled states, over all its element's atoms, and its marks are the means around their 10% and 90% points. Its count includes its share of the bonds, so a formally empty shell has one too.", "Energies are from the Fermi level, and states are counted down to −12 eV, or −17 for La 5d and Al 3p. A shell may have gaps between its marks, so its centre is a mean and needn't be a level. Weight in a distant band can pull a mark far out, and the centre too.", "Densities of states are of both spins, and are converged to about 5%, except beside narrow peaks and in dips. Those at the Fermi level are averaged over about 0.1 eV, so beside a steep edge they take in its tail.", "The rest of the states lies in shells that aren't named, such as most elements' outer s, or in no orbital, as between the atoms. Most metals' empty p shells aren't projected on, so their neighbours' counts and shares take in part of that weight.", "The d shell of La is wide enough to take in part of the neighbours' states, so its weight in the filled states and at the Fermi level can be too high.", "The f shell of La is empty in the free atom, so its count is mixed in from other states, and its weight in the filled states and at the Fermi level depends much on the projection.", "These states are calculated without spin–orbit coupling, which would split Au 5d."], "structure": {"cell": {"a": 4.44, "c": 10.171}, "sites": [["La", "2g", 0, 0.5, 0.2492], ["Pd", "1a", 0, 0, 0], ["Pd", "2g", 0, 0.5, 0.6262], ["Au", "1b", 0.5, 0.5, 0], ["Al", "1c", 0.5, 0.5, 0.5], ["Al", "1d", 0, 0, 0.5], ["Al", "2g", 0, 0.5, 0.8728]], "relaxed_in": "r²SCAN", "starting_structure": "a calculated one from the Alexandria database"}, "values": {"filled_shells": {"La 5d": {"electrons_per_atom": 2.1, "centre_eV": -2.27, "lower_mark_eV": -6.1, "upper_mark_eV": -0.2}, "La 4f": {"electrons_per_atom": 0.1, "centre_eV": -1.87, "lower_mark_eV": -5.0, "upper_mark_eV": -0.2}, "Pd 4d": {"electrons_per_atom": 9.3, "centre_eV": -3.56, "lower_mark_eV": -4.7, "upper_mark_eV": -2.4}, "Au 5d": {"electrons_per_atom": 9.5, "centre_eV": -5.44, "lower_mark_eV": -6.5, "upper_mark_eV": -3.8}, "Al 3p": {"electrons_per_atom": 2.1, "centre_eV": -2.66, "lower_mark_eV": -6.0, "upper_mark_eV": -0.3}}, "states_at_the_fermi_level_per_eV_per_atom": 0.7, "mean_states_per_eV_per_atom_in_ranges_from_the_fermi_level": {"−1.5 to 0 eV": 0.53, "−0.3 to 0 eV": 0.71, "0 to 0.3 eV": 0.66, "0 to 1.5 eV": 0.47}, "shares_at_the_fermi_level_percent": {"Al 3p": 42, "La 5d": 32, "Pd 4d": 10, "La 4f": 3, "Au 5d": 2, "the rest": 11}, "states_at_the_fermi_level_per_eV_per_atom_of_its_element": {"La 5d": 1.13, "La 4f": 0.098, "Pd 4d": 0.23, "Au 5d": 0.12, "Al 3p": 0.73}}, "ground_state": {"method": "r²SCAN", "program": "our DFT code", "energy_above_hull_meV_per_atom": 31, "magnetic_order": "none"}, "notes_on_the_results": {"notes": ["Within 1.5 eV of the Fermi level the density of states, per eV and atom and averaged over about 0.1 eV, is highest (0.71) at −0.25 eV. It stays above half of that from −1.38 to +1.08 eV. Within 1.5 eV of the Fermi level it is lowest (0.31) at +1.30 eV."]}, "run_times": {"this_property": ["Our DFT code, r²SCAN single point with density of states (10 atoms, 256 k-points, 1,575-point k-mesh for the density of states): 21 s on 16 vCPUs (AMD EPYC)."]}}